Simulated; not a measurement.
{"step": "Ni(iPr-dad)2* → Ni(iPr-dad)* + iPr-dad*", "abbreviations": {"iPr-dad": "1,4-diisopropyl-1,4-diazabutadiene, C8H16N2"}, "face": "δ-Ni₂Si(100)", "about": "Part of a network of reactions for the thermal atomic layer deposition of Ni2Si on itself. The slab was cut from the crystal at rev-vdW-DF2's lattice (a = 5.016, b = 3.715, c = 7.040 Å), and is 6.9 Å thick, with its lowest 44% of atoms held and Ni outermost. In rev-vdW-DF2 it had the lowest surface energy, by only 1 to 3%, of 57 endings of 9 low-index faces that aren't polar, each in its smallest cell, at chemical potentials midway between those of the film's equilibria with its two neighbouring solids. In rev-vdW-DF2's tests of this slab with Cl, CO and an adatom, a finer k-mesh than the energies' moved an energy of adsorption by up to 0.007 eV (0.5%), a wider cell (where the site was the same) by 0.009 eV (0.7%), and more held layers by 0.07 eV (5.0%), where the percentages are of those energies' mean size. The film is taken to be this form of the crystal, though it may grow in another, or be amorphous.", "method": "Plane-wave PAW DFT in our DFT code. rev-vdW-DF2 made the structures and vibrations, from starts that learned potentials proposed, and r²SCAN+rVV10, optB88-vdW and RPBE are single points on those structures. optB88-vdW is close kin to rev-vdW-DF2, so their agreement shows little, and RPBE has no dispersion, so it binds large fragments too weakly. A star marks what is adsorbed. Each fragment is alone in its cell on a clean face, where a film that grows is crowded and rough. Energies are electronic, with no zero-point energy unless they say so. The slab is Ni72Si36, with its lowest 48 atoms held, in a cell of 1.57 nm² by 27.5 Å, with a dipole correction. Its k-mesh is 2×2 shifted for structures and 2×2 shifted for energies, which are extrapolated from a Gaussian smearing of 0.2 eV. Each energy had a search for lower electronic states. rev-vdW-DF2's also tested for a magnet, and the other methods have spin only where it found one. Wavenumbers are with the slab held still, so by the reduced mass the stretch of a bond to one of its atoms is too low, by up to about half where that atom is much the lighter. Reactants and products are each at their lowest found, and apart, from runs that aren't among those timed here. For a metal complex that any cycle doses, a whole silane, H2, O2, O3 and N2O, that is only among the forms in which it lands from the gas. Free molecules and solids were relaxed in rev-vdW-DF2 too, in cells and meshes of their own, and each method has one cutoff for them and the slab. Atoms count as bonded within 1.22 times the sum of their covalent radii plus 0.1 Å, and hollows of different stacking aren't told apart.", "search": "The learned potential PET-MAD began 32 scans, and refined the lowest, which it also tried at 24 other places. Another learned potential climbed from 32 copies of the lowest tops. DFT tried 2 of the lowest paths, and a lower one may exist. Moves between sites and conformers are taken to be faster than the step. One calculator jumped between all these structures, which is the likely cause of any warning on its trajectory's energy.", "known_errors": ["Against 15 barriers of small molecules on Ru, Rh, Ir and NiAl, derived from measurements (three are those of functionals that match molecular beams, one of them RPBE), the mean absolute error was 0.41 eV (46% of the mean size) in rev-vdW-DF2, 0.50 (55%) in r²SCAN+rVV10, 0.35 (39%) in optB88-vdW and 0.16 (18%) in RPBE. On average rev-vdW-DF2 put the 7 from the gas 0.56 eV (77%) too low, the 5 splittings on the surface 0.29 eV (31%) too low and the 3 recombinations 0.28 eV (22%) too high. In rev-vdW-DF2, 29 differences between them of over 0.2 eV (0.87 on average) were 58% off, and 86% had the right sign. So rev-vdW-DF2 missed our pass mark (0.2 eV and 25%, with differences under 50% off and 85% right in sign). RPBE met it. Trends between faces are barely tested. No measured case had a halogen, a precursor or a large ligand, or was on Mo or a silicide.", "In all 26 whole reactions that were checked against tabulated enthalpies (of metal halides, carbonyls and RuO₄), all four methods put the way from the gaseous precursor to the film too far uphill, by a mean 1.6 to 1.9 eV a molecule (47% to 57% of the mean size). Their spread doesn't show this error, and how it's shared among the steps is unknown.", "A random 162 steps were searched again on PET-MAD alone, about three times as hard and from another seed. In rev-vdW-DF2 its top was over 0.1 eV lower (about 14% of a typical barrier) in 24, and that much higher in 11. Only 10 of the lower ones were converged saddles that lead to the products, and those were at most 0.5 eV lower.", "As a test of the program alone, VASP made r²SCAN+rVV10 single points on the same structures for 1099 steps of smaller fragments without spin. Its barriers differed from our DFT code's by a mean 0.004 eV (0.6% of their mean size), and by at most 0.03."], "outcome": "The top is a saddle that was converged on DFT's forces, with a negative curvature along its mode. DFT relaxations from its two sides gave the structures before and after it. Those could stop at 0.05 eV/Å, so either may be a shelf and no true minimum.", "top_above_the_reactants_eV": {"rev-vdW-DF2": 1.0, "r²SCAN+rVV10": 1.15, "optB88-vdW": 0.97, "RPBE": 1.26, "range": "0.29 eV, 26% of their mean size (0.18 eV without RPBE)"}, "top_above_the_free_molecule_eV": {"rev-vdW-DF2": -1.18, "r²SCAN+rVV10": -1.75, "optB88-vdW": -1.34, "RPBE": 1.57, "range": "3.32 eV, 227% of their mean size (0.57 eV without RPBE)", "signs": "differ, but only by RPBE's"}, "reaction_energy_eV": {"rev-vdW-DF2": -2.4, "r²SCAN+rVV10": -2.36, "optB88-vdW": -2.04, "RPBE": -1.59, "range": "0.81 eV, 39% of their mean size (0.36 eV without RPBE)", "signs": "agree"}, "rates": {"about": "By transition-state theory, at kT/h over the highest in free energy of the top and the two sides, with no tunnelling, diffusion or count of equivalent paths. Where two fragments meet, a constant is per site, and is to be multiplied by both coverages. The adsorbate's atoms vibrate harmonically on a rigid slab, with imaginary modes and those under 50 cm⁻¹ raised to that, which understates the entropy of what is loosely bound.", "°C": [200, 300, 400], "forward": {"rev-vdW-DF2_zero_point_change_to_the_top_eV": 0.02, "rev-vdW-DF2_prefactor_over_the_top_at_300_°C_per_s": "4.2e+12", "log10_rate_constant_per_s": {"rev-vdW-DF2": [1.7, 3.7, 5.0], "r²SCAN+rVV10": [0.1, 2.4, 3.9], "optB88-vdW": [2.0, 3.9, 5.2], "RPBE": [-1.1, 1.3, 3.0], "range": [3.1, 2.6, 2.2], "range_without_RPBE": [1.9, 1.5, 1.3]}}, "backward": {"rev-vdW-DF2_zero_point_change_to_the_top_eV": 0.01, "rev-vdW-DF2_prefactor_over_the_top_at_300_°C_per_s": "8.5e+12", "log10_rate_constant_per_s": {"rev-vdW-DF2": [-23.4, -17.1, -12.6], "r²SCAN+rVV10": [-24.6, -18.0, -13.4], "optB88-vdW": [-19.3, -13.7, -9.7], "RPBE": [-17.6, -12.3, -8.5], "range": [7.0, 5.7, 4.9], "range_without_RPBE": [5.3, 4.3, 3.7]}}, "from_the_gas": {"about": "Of an ideal gas that is trapped at every collision, and then either leaves or takes this step, on 15 sites a nm².", "collisions_per_site_and_s_at_10_Pa": [4400.0, 4000.0, 3700.0], "log10_chance_per_collision": {"rev-vdW-DF2": [0.0, 0.0, 0.0], "r²SCAN+rVV10": [0.0, 0.0, 0.0], "optB88-vdW": [0.0, 0.0, 0.0], "RPBE": [-24.5, -21.5, -19.4], "range": [24.5, 21.5, 19.4], "range_without_RPBE": [0.0, 0.0, 0.0]}}}, "in_rev-vdW-DF2": {"apart": {"Ni(iPr-dad)2*": "N to 1 Ni; C to 1 Ni (×2); H to 1 Ni", "Ni(iPr-dad)*": "Ni to 2 Ni and 2 Si; N to 1 Ni (×2); C to 1 Ni (×2)", "iPr-dad*": "N to 1 Ni and 1 Si (×2); C to 1 Ni (×2)"}, "along_the_path": {"before": {"eV_against_the_top_on_the_structures_mesh": -0.98, "parting_Ni1–N43_Å": 1.94, "bonded": "Ni to 1 Ni; N to 1 Ni; C to 1 Ni"}, "top": {"eV_against_the_top_on_the_structures_mesh": 0.0, "parting_Ni1–N43_Å": 2.58, "bonded": "Ni to 1 Ni and 1 Si; N to 1 Ni (×2); C to 1 Ni"}, "after": {"eV_against_the_top_on_the_structures_mesh": -2.06, "parting_Ni1–N43_Å": 4.4, "bonded": "Ni to 2 Ni and 2 Si; N to 1 Ni (×2); C to 1 Ni"}}, "at_the_top": {"bonds_to_the_slab_Å": {"Ni1–Si(s)": [2.43], "Ni1–Ni(s)": [2.48], "N38–Ni(s)": [1.93], "C39–Ni(s)": [2.07], "N43–Ni(s)": [1.99]}, "own_bonds_Å": {"C2–C6": 1.53, "C6–C8": 1.53, "Ni1–N12": 2.09, "C6–N12": 1.47, "N12–C13": 1.3, "C13–C15": 1.42, "Ni1–N17": 1.94, "C15–N17": 1.31, "N17–C18": 1.48, "C18–C20": 1.53, "C18–C24": 1.53, "C28–C32": 1.52, "C32–C34": 1.53, "C32–N38": 1.48, "N38–C39": 1.37, "C39–C41": 1.46, "C41–N43": 1.32, "N43–C44": 1.51, "C44–C46": 1.52, "C44–C50": 1.53}, "bader_charge_e": -0.22, "bader_charges_e": {"Ni1": 0.52, "C2": 0.02, "C6": 0.34, "C8": 0.02, "N12": -1.07, "C13": 0.56, "C15": 0.54, "N17": -1.05, "C18": 0.32, "C20": 0.01, "C24": 0.01, "C28": 0.01, "C32": 0.34, "C34": 0.0, "N38": -0.99, "C39": 0.33, "C41": 0.54, "N43": -1.07, "C44": 0.28, "C46": 0.02, "C50": 0.01}, "work_function_eV": {"clean": 4.96, "with_it": 3.49}, "d_band_centre_of_the_bonded_atoms_when_clean_eV": -1.34, "moment_of_the_cell_μB": 0.64, "largest_move_of_a_slab_atom_Å": 0.4, "wavenumbers_cm-1": "76i 46 53 59 64 69 76 88 103 107 110 115 122 125 132 140 156 157 162 177 198 211 225 234 236 243 248 251 269 272 278 285 293 306 312 319 342 355 380 387 396 400 417 429 451 461 470 500 541 547 595 656 715 760 804 808 815 845 850 884 892 893 897 899 901 904 914 916 921 926 930 935 1000 1005 1055 1072 1084 1091 1098 1104 1111 1129 1140 1144 1147 1156 1160 1228 1246 1259 1272 1279 1283 1293 1294 1295 1313 1331 1334 1342 1342 1350 1354 1359 1364 1372 1376 1389 1400 1416 1417 1421 1422 1424 1430 1433 1433 1435 1438 1440 1442 1448 1454 1458 1478 1501 1556 2706 2795 2904 2915 2918 2925 2926 2935 2938 2939 2947 2951 2970 2979 2986 2990 2994 2996 2997 2999 3001 3002 3007 3009 3013 3019 3023 3027 3030 3034 3063 3072", "structure_Å": "Ni1 0.00 0.00 2.01; C2 -2.31 1.07 5.36; H3 -2.89 1.89 5.80; H4 -2.08 0.35 6.16; H5 -2.94 0.56 4.61; C6 -1.03 1.59 4.71; H7 -1.29 2.32 3.94; C8 -0.14 2.31 5.74; H9 0.06 1.68 6.62; H10 -0.65 3.22 6.09; H11 0.82 2.60 5.30; N12 -0.35 0.49 4.01; C13 0.19 -0.42 4.78; H14 0.22 -0.33 5.87; C15 0.70 -1.58 4.14; H16 1.12 -2.40 4.73; N17 0.57 -1.66 2.84; C18 0.92 -2.97 2.26; H19 0.86 -2.86 1.17; C20 2.34 -3.43 2.62; H21 3.08 -2.64 2.39; H22 2.60 -4.30 2.00; H23 2.44 -3.72 3.67; C24 -0.13 -4.00 2.70; H25 0.06 -4.95 2.18; H26 -0.09 -4.17 3.78; H27 -1.14 -3.66 2.43; C28 -4.57 1.75 2.48; H29 -4.05 0.78 2.50; H30 -5.34 1.75 3.27; H31 -5.08 1.84 1.51; C32 -3.58 2.89 2.71; H33 -3.24 2.83 3.76; C34 -4.28 4.25 2.60; H35 -3.60 5.11 2.65; H36 -4.84 4.30 1.63; H37 -5.02 4.35 3.40; N38 -2.35 2.65 1.92; C39 -1.39 3.63 1.97; H40 -1.68 4.64 2.32; C41 0.04 3.44 2.14; H42 0.49 4.35 2.57; N43 0.86 2.44 1.89; C44 2.29 2.61 2.36; H45 2.87 2.72 1.42; C46 2.79 1.35 3.05; H47 3.89 1.40 3.14; H48 2.53 0.45 2.46; H49 2.36 1.24 4.06; C50 2.60 3.86 3.18; H51 2.02 3.91 4.12; H52 3.67 3.82 3.44; H53 2.44 4.79 2.61; Si(s) -0.30 -0.56 -0.34; Ni(s) 0.86 1.43 0.18; Ni(s) -2.19 3.24 0.09"}}, "notes": ["Ni(iPr-dad)2* is taken as it lands from the gas, with no full bond from its Ni to the slab. A form with one may be much lower, and may be the one in which it lands on another face.", "In RPBE the reactant lies above the free molecule at this structure, so that method's rates here mean little."], "doubts": ["Some of these results are doubtful; see the notes after them."], "notes_on_the_results": {"doubts": ["Ni(iPr-dad)2* has a moment in r²SCAN+rVV10 that differs from rev-vdW-DF2's by over 2 μB, so that energy may include the slab's own magnetism."]}, "run_times": ["a search for a fragment's poses with the learned potential PET-MAD (161 atoms): 2,463 s on 16 vCPUs (Intel Xeon).", "a search for a step's saddles with the learned potential PET-MAD (161 atoms): 4,131 s on 16 vCPUs (AMD EPYC).", "rev-vdW-DF2 search for a saddle and its ends in our DFT code, with the learned potential PET-MAD choosing the steps, 2 runs (161 atoms): 5,292 to 18,281 s each on 16 vCPUs (AMD EPYC).", "rev-vdW-DF2 relaxation of a slab in our DFT code (108 atoms): 70 s on 16 vCPUs (AMD EPYC).", "rev-vdW-DF2 single point on a slab in our DFT code, with a search for lower electronic states, 3 runs (108 to 161 atoms): 66 to 674 s each on 16 vCPUs (AMD EPYC).", "r²SCAN+rVV10 single point on a slab in our DFT code, with a search for lower electronic states, 2 runs (108 to 161 atoms): 386 to 1,415 s each on 16 vCPUs (AMD EPYC, Intel Xeon).", "optB88-vdW single point on a slab in our DFT code, with a search for lower electronic states, 2 runs (108 to 161 atoms): 70 to 411 s each on 16 vCPUs (AMD EPYC).", "RPBE single point on a slab in our DFT code, with a search for lower electronic states, 2 runs (108 to 161 atoms): 69 to 799 s each on 16 vCPUs (AMD EPYC, Intel Xeon).", "searches for saddles and their ends with a learned potential, and not DFT (161 atoms): 44 s on one shared H100.", "rev-vdW-DF2 relaxation of a held top in our DFT code, with the learned potential PET-MAD choosing the steps (161 atoms): 244 s on 16 vCPUs (AMD EPYC).", "rev-vdW-DF2 force constants of an adsorbate by finite differences in our DFT code, 9 runs (161 atoms): 2,084 to 6,895 s each on 16 vCPUs (AMD EPYC, Intel Xeon)."]}